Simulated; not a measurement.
{"material": "amorphous Ta₃₉Al₃₇Zr₂₄ oxide", "nominal_atomic_percent": {"Al": 12.29, "O": 66.78, "Ta": 12.96, "Zr": 7.97}, "how_its_cells_were_made": "The learned potential PET-MAD-S 1.6 cooled 6 melts of about 101 atoms (starting temperature 3900 to 4400 K) at 87 to 98 K/ps, with its pressure corrected to DFT's, to 45% of their starting temperature, and then to 300 K in a few ps. VASP, in r²SCAN+rVV10 without spin, then relaxed each glass's atoms and volume at 0 K. Springs kept the hot anions from pairing. So fast a quench leaves more disorder than a real glass has, and the composition may really crystallise or unmix.", "cell": "Number 2 of 6. One cell's values scatter about the glass's.", "atoms_in_the_cell": {"Al": 12, "O": 69, "Ta": 14, "Zr": 8}, "structure": {"method": "A learned potential's quench, last relaxed in r²SCAN+rVV10 by our DFT code.", "cubic_cell_side_angstrom": 10.863, "positions_angstrom": {"Al": [[9.52, 2.61, 6.84], [8.8, 7.1, 1.07], [0.17, 1.83, 0.64], [7.26, 6.84, 3.87], [6.14, 1.8, 0.21], [9.09, 3.6, 9.8], [3.46, 0.73, 4.6], [1.17, 9.51, 4.02], [8.91, 9.69, 4.38], [3.75, 4.54, 0.58], [10.2, 4.62, 1.9], [1.7, 3.01, 2.96]], "O": [[4.7, 6.16, 1.27], [1.69, 5.57, 6.32], [9.57, 9.57, 6.01], [2.65, 2.17, 5.68], [2.95, 2.93, 10.8], [5.97, 4.33, 3.15], [0.43, 1.95, 6.94], [9.4, 7.19, 7.93], [8.07, 6.76, 10.41], [9.53, 4.06, 8.19], [1.2, 8.14, 5.1], [3.88, 10.23, 3.35], [3.08, 7.32, 9.98], [1.72, 9.5, 2.33], [5.51, 6.94, 3.81], [6.98, 2.21, 1.84], [0.6, 3.36, 1.54], [2.9, 1.63, 3.02], [8.52, 9.42, 8.95], [8.94, 3.63, 2.89], [5.11, 3.45, 7.62], [4.81, 0.93, 1.26], [9.95, 0.95, 1.79], [4.47, 6.36, 7.24], [1.75, 7.75, 7.96], [5.22, 1.82, 9.49], [5.93, 7.95, 10.0], [7.39, 0.6, 10.53], [10.36, 4.04, 5.93], [0.29, 2.15, 3.82], [7.98, 0.18, 3.64], [7.35, 3.13, 9.71], [10.41, 6.31, 0.96], [7.47, 3.55, 6.78], [3.91, 9.52, 8.4], [10.23, 6.68, 5.64], [5.25, 1.23, 4.2], [10.39, 9.72, 3.48], [3.48, 3.99, 2.41], [1.61, 0.76, 0.84], [4.36, 4.73, 5.07], [6.42, 8.58, 7.61], [2.67, 1.27, 8.48], [10.01, 2.17, 10.13], [7.89, 6.2, 2.31], [5.41, 3.59, 0.68], [6.27, 0.62, 7.38], [8.63, 1.48, 7.98], [3.9, 4.82, 9.6], [7.19, 5.99, 7.9], [5.6, 8.91, 1.77], [1.72, 4.23, 4.29], [3.47, 9.54, 0.18], [1.05, 10.04, 7.89], [5.61, 9.49, 5.26], [1.69, 10.82, 5.02], [9.02, 4.35, 0.51], [0.93, 5.64, 9.31], [2.67, 6.64, 3.59], [2.38, 3.8, 7.81], [3.71, 0.06, 6.3], [8.99, 1.85, 5.32], [10.47, 10.67, 10.36], [9.12, 8.76, 1.25], [7.68, 8.53, 3.94], [7.48, 5.83, 5.31], [2.26, 5.55, 0.93], [10.76, 5.66, 3.24], [0.95, 8.56, 10.66]], "Ta": [[1.86, 0.62, 6.89], [9.33, 1.87, 3.51], [8.9, 0.31, 9.52], [4.27, 5.63, 3.45], [4.74, 7.92, 0.46], [2.32, 9.04, 9.23], [3.61, 2.86, 9.11], [5.29, 9.94, 7.03], [6.67, 2.38, 8.07], [7.63, 7.64, 8.83], [1.04, 6.2, 4.56], [1.4, 3.58, 6.11], [3.12, 10.82, 1.65], [1.14, 6.58, 10.83]], "Zr": [[10.74, 8.31, 6.83], [8.97, 5.48, 6.76], [2.81, 5.89, 8.18], [5.79, 5.13, 6.5], [5.0, 2.54, 2.73], [6.09, 10.08, 3.47], [7.21, 4.26, 1.55], [10.69, 9.85, 1.35]]}}, "density": {"method": "The volume that VASP's r²SCAN+rVV10 gave after the learned potential's quench.", "known_error": "It was 4% from the measured density (root mean square) in 45 oxide glasses and dense films.", "g_per_cm3": 6.08}, "thermal_conductivity": {"method": "Calculated by the harmonic theory of Allen and Feldman, in r²SCAN+rVV10 without spin, by our plane-wave PAW DFT code. That relaxed the cell's atoms again at its volume, to 0.003 eV/Å, and found its force constants by perturbation theory, at 500 eV and Γ. They were interpolated to 4×4×4 wavevectors, with the long-ranged forces of the Born charges. A mode's diffusivity sums its couplings to the others by the heat flux, and we gave that sum's delta function a Gaussian's standard deviation of 1.2 meV, which is four spacings of the lower half of the modes. The modes have Bose–Einstein statistics, and the structure is frozen at every temperature. Anharmonicity, the long free paths of sound waves, any electrons' heat and a film's interfaces are left out.", "known_error": "It usually reads low, and it failed its check on films. For about 55 bulk oxide glasses at room temperature, it gave a median 0.8 of the measured value, and 0.65 to 1.1 for eight in ten. About a quarter of those were measured as diffusivities, which we multiplied by our own heat capacities. For 19 oxide and nitride films the median was 0.8 too, but that range was 0.5 to 1.6, and it predicted the changes between one laboratory's films no better than assuming none. In–Zn and In–Ga–Zn oxides read 0.45 to 0.75, and no oxide of Hf or Zr could be checked. Other temperatures are nearly unchecked, and the cold values can be much lower still, as Si₃N₄'s was at 100 K.", "at_300_k_w_per_m_k": 0.812, "along_x_y_and_z_at_300_k_w_per_m_k": [0.808, 0.795, 0.832], "by_temperature_w_per_m_k": {"100 K": 0.372, "150 K": 0.53, "200 K": 0.652, "250 K": 0.743, "300 K": 0.812, "400 K": 0.901, "500 K": 0.952, "600 K": 0.984}}, "dielectric_response": {"method": "Perturbation theory in r²SCAN+rVV10 by our DFT code, on a shifted 2×2×2 mesh, with the ions' part from the harmonic modes at Γ. One soft mode can dominate that part in a cell.", "known_error": "These weren't themselves checked against measurements. In 356 oxide cells both constants were a median 2% above those of a method in VASP, whose static constant erred by about 25% against measured oxides. That one was 1.6 to 1.8 times too high for five of nine films with much La or Zr, and only 0.4 to 0.6 of the four highest measured constants, those of Nb₂O₅, SrTa₂O₆, LaLuO₃ and a bismuth borate.", "electronic_dielectric_constant": 3.94, "static_dielectric_constant": 14.7, "mean_born_charges_e": {"Al": 3.16, "O": -2.27, "Ta": 5.65, "Zr": 4.95}}, "run_times": ["r²SCAN+rVV10 relaxation, perturbation theory with a field and Allen–Feldman sums in our DFT code (103 atoms): 638 s on 16 vCPUs (AMD EPYC)."]}